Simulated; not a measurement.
{"formula": "SmCrO4", "space_group": "I4_122", "property": "magnetic ordering temperature, exchange couplings and magnons", "method": {"name": "r²SCAN+U (U = 1 eV on Cr) fit to collinear orders' energies, with a classical Monte Carlo", "program": "Our DFT code and UppASD 6.0.2", "known_error": "On oxides and fluorides with a U it was mostly too low, and came within a quarter of the measured ordering temperature for 7 of 9 in our first test but only 1 of 11 in a second, where it gave 0.1 to 2 times the measured one, and it was far too high for a ferromagnetic iodide."}, "notes": ["The couplings are from the energies of collinear orders, with the relaxed crystal held. 13 runs were made, in cells of up to 24 atoms. The k-meshes have 54 to 125 points.", "The magnons are from linear spin-wave theory without anisotropy.", "The Curie–Weiss temperature is much rougher than an ordering temperature, and can have the wrong sign where couplings compete.", "A coupling's neighbours are the number of such pairs that an atom of its first site has, on average.", "With the same couplings, quantum spins S would have mean-field and Curie–Weiss temperatures (S + 1)/S times as large as these classical ones.", "With a U the couplings and magnons may still be too strong. Classical spins order too low, which can hide that in the temperature.", "The remaining notes are on the crystal's structure and ground state.", "Sm is calculated as trivalent, with its 4f electrons held in the core, so their moment and levels are left out. Its PAW file is pslibrary's, regenerated with an added f projector that was set by agreement with VASP.", "Sm's empty 4f level may really lie below the conduction band, and narrow the gap.", "r²SCAN+U can choose the wrong magnetic order, or give one to a crystal that really has none.", "With a U, an order of the d orbitals can distort a crystal far more than it really does."], "structure": {"cell": {"a": 7.25, "c": 6.336}, "sites": [["Sm", "4a", 0, 0, 0], ["Cr", "4b", 0, 0, 0.5], ["O", "16g", 0.0052, 0.1799, 0.3291]], "relaxed_in": "r²SCAN+U (U = 1 eV on Cr)", "starting_structure": "a measured one from the Crystallography Open Database"}, "values": {"curie_temperature_without_4f_moments_K": 33, "mean_field_temperature_without_4f_moments_K": 46, "curie_weiss_temperature_without_4f_moments_K": 46, "model_keeps_the_order": true, "magnon_bandwidth_meV": 46, "spin_wave_stiffness_meV_Å2": 77, "exchange_stiffness_pJ_per_m": 0.37, "mean_spins_with_what_they_induce_μB": {"Cr": 1.0}, "chief_couplings": [{"pair": "Cr–Cr", "distance_Å": 3.96, "neighbours": 4, "J_meV": 2.43}, {"pair": "Cr–Cr", "distance_Å": 5.98, "neighbours": 4, "J_meV": 0.47}, {"pair": "Cr–Cr", "distance_Å": 6.03, "neighbours": 4, "J_meV": 0.15}, {"pair": "Cr–Cr", "distance_Å": 6.03, "neighbours": 4, "J_meV": -0.06}]}, "ground_state": {"method": "r²SCAN+U", "program": "our DFT code", "energy_above_hull_meV_per_atom": 0, "magnetic_order_without_4f_moments": "ferromagnetic"}, "notes_on_the_results": {"notes": ["They are fitted to E = −Σ J e·e over pairs of unit vectors, so a positive J favours parallel spins. There are 6 couplings, out to 7.3 Å, which take in those of longer bonds. Of the couplings, 2 are too small to tell from none, and taken as none. The fit misses the energies by 0.04 meV per spin, where those energies span 12 meV per spin. The 4f spins of Sm are left out, since those electrons are held in the core. So these results are for the other spins alone. In the real crystal the 4f spins couple to those, which can change the order, its temperature and its magnons, most where the other spins' own couplings are weak.", "All of one atom's couplings add up to: Cr +11.9 meV.", "In the model this order is stable against every small turn, so no spiral, canting or other order lies lower.", "The remaining notes are on the crystal's structure and ground state.", "The crystal's structure is within 0.1 Å of space group I4_1/amd.", "The crystal's relaxation began in space group I4_1/amd with 12 atoms in the primitive cell, and didn't keep that symmetry.", "In our tests on oxides of tetravalent or pentavalent Cr, so narrow a gap in r²SCAN with a U was typically a quarter of HSE06's. So it may be several times too narrow, though the only one that we could set against measurement was too wide."]}, "run_times": {"this_property": ["Our DFT code, r²SCAN+U single point, 5 runs (spin-polarised): from 21 s (12 atoms, 5×5×5 k-mesh) to 83 s (24 atoms, 54 k-points) on 4 vCPUs (AMD EPYC), summing to 4.1 min.", "Our DFT code, r²SCAN+U single point, 8 runs (24 atoms, spin-polarised): from 21 s (75 k-points) to 50 s (63 k-points) on 16 vCPUs (AMD EPYC), summing to 3.9 min.", "UppASD, classical Heisenberg Monte Carlo temperature scan with the model's ground state and spin waves (2 spins and 16 couplings per cell, supercells of some thousands of spins): 47 s on 16 vCPUs (AMD EPYC).", "Together these used 91 vCPU-minutes."]}}